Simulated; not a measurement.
{"material": "amorphous Al₀.₇Mg₀.₃O₁.₃₅ on GaSb", "family": "amorphous insulators on silicon, germanium and other cubic channels", "design": {"channel": "GaSb", "host": "Al", "guest": "Mg", "share": 0.3, "nitrogen": 0}, "what": "one periodic stack of amorphous Al₀.₇Mg₀.₃O₁.₃₅ and GaSb(001), with two interfaces", "formula": "Al56Ga48Mg24O120Sb40", "method": "A stack is periodic, with two abrupt interfaces on GaSb(001), and has no native oxide, interlayer, hydrogen or fixed charge. Both of the channel's faces end in Ga. The insulator has just enough extra anions to take the electrons of the faces' cut bonds. The insulator was melted and quenched between the faces by the learned potential PET-MAD, with every mass set to 25 u, under restraints that keep the channel whole, its back bonds free of anions, the anions apart and the film unpolarised. Then r²SCAN relaxed it for up to about eight steps at one k-point, with the channel's inner planes held, and lined up the two sides by the potentials at their atoms. The insulator's edges are medians over 6 cells of the glass alone, which PET-MAD quenched and r²SCAN relaxed. They are from PBE0 with 1/ε∞ of exact exchange, in one snapshot of PET-MAD's zero-point and 300 K vibrations. The channel's edges are HSE06's at r²SCAN's lattice, with the valence edge raised as spin–orbit coupling raises r²SCAN's. The code is our DFT code, but for the channel's lattice and spin–orbit shift and the glass's ε∞, which are VASP's.", "check_against_measurements": {"summary": "This method failed its check, against internal photoemission from one group on 12 channels and photoemission from seven groups on silicon. Between channels, a change in the insulator's conduction edge over the channel's valence edge was 0.68 eV off (root mean square), where 0.5 was allowed and predicting no change gives 0.70. A change of insulator was 0.69 eV off for electrons, against 0.64, and 0.87 for holes, against 0.92. Without silica, both were about twice as far off as predicting no change. Against internal photoemission, the conduction edges of insulators other than silica lay 0.5 eV too low on silicon, on average, and 0.5 eV too high on germanium. Barriers for holes were 0.7 eV too high on average, and Al₂O₃'s and HfO₂'s on silicon 0.9 to 2.3 eV too high. Nine of the alloy channels weren't compared, SiGe among them. The channel's gap, which the barrier for electrons subtracts, is unchecked, as are the density, the permittivity and the bonds.", "properties": {}}, "caveats": ["The potential feels no long-range field, and it sets where the ions near the interface end up, and so the interface's dipole. Melting eight pairs again in r²SCAN moved their mean barriers by up to 0.7 eV, and the standard errors leave that out.", "A stack has a gap if r²SCAN gives it over 0.3 eV at its one k-point. The others are averaged in, and the mean is unsound if they are the majority.", "By our own rule, a cell is partly crystallised if its cations' strongest Bragg peak is over half a perfect crystal's. Glassy ones have 0.15 to 0.4 of it, and some lie between.", "The hybrid's gaps of these glasses can miss those of real films by about 2 eV either way. Silica's is 9.9 eV against a measured 8.9 (Afanas'ev and Stesmans, 2000)."], "against_photoemission": "This very pair wasn't compared. In the check's Al₂O₃ on GaSb, the insulator's conduction edge over the channel's valence edge is within 0.1 eV of one group's measured value, and the barrier for holes is 1.14 eV above what follows from that group's gap of the insulator. This design may miss by another amount.", "this_stack": {"electron_barrier_ev": 2.429, "hole_barrier_ev": 4.01, "r2scan_gap_at_one_k_point_ev": 0.95}, "mean_of_all_stacks": {"electron_barrier_ev": 2.167, "hole_barrier_ev": 4.273, "percent_with_a_gap": 100.0}, "partly_crystallised": false, "strongest_bragg_peak_of_the_cations": 0.236, "mean_atom_of_the_channel_faces": {"bonds_to_insulator_anions": 2.0, "bonds_to_insulator_cations": 0.375, "bonds_along_the_face": 0.0, "share_with_under_four_bonds": 0.125}, "largest_force_left_ev_angstrom": 0.022, "quench_ps": 13.8, "structure_from_learned_potential": {"lattice_angstrom": [[12.272, 0.0, 0.0], [0.0, 12.272, 0.0], [0.0, 0.0, 33.235]], "sites_fractional": [["Ga", 0.0389, 0.9913, 0.471], ["Ga", 0.2919, 0.3157, 0.4562], ["Ga", 0.9694, 0.4622, 0.4641], ["Ga", 0.2262, 0.6807, 0.4585], ["Ga", 0.5212, 0.0134, 0.4543], ["Ga", 0.7746, 0.2617, 0.4594], ["Ga", 0.516, 0.4992, 0.4529], ["Ga", 0.7101, 0.7144, 0.4739], ["Sb", 0.1227, 0.3814, 0.4112], ["Sb", 0.3695, 0.1321, 0.4193], ["Sb", 0.1235, 0.8509, 0.4182], ["Sb", 0.3874, 0.627, 0.4111], ["Sb", 0.6329, 0.3621, 0.412], ["Sb", 0.8951, 0.1188, 0.4181], ["Sb", 0.6364, 0.8663, 0.4174], ["Sb", 0.8685, 0.625, 0.4231], ["Ga", 0.0015, 0.2478, 0.3685], ["Ga", 0.244, 0.9917, 0.3719], ["Ga", 0.9918, 0.7445, 0.3704], ["Ga", 0.2528, 0.5042, 0.3677], ["Ga", 0.4969, 0.2453, 0.3686], ["Ga", 0.7594, 0.0064, 0.3711], ["Ga", 0.5059, 0.7568, 0.3675], ["Ga", 0.7533, 0.5014, 0.3706], ["Sb", 0.125, 0.125, 0.3231], ["Sb", 0.375, 0.375, 0.3231], ["Sb", 0.125, 0.625, 0.3231], ["Sb", 0.375, 0.875, 0.3231], ["Sb", 0.625, 0.125, 0.3231], ["Sb", 0.875, 0.375, 0.3231], ["Sb", 0.625, 0.625, 0.3231], ["Sb", 0.875, 0.875, 0.3231], ["Ga", 0.0, 0.0, 0.2769], ["Ga", 0.25, 0.25, 0.2769], ["Ga", 0.0, 0.5, 0.2769], ["Ga", 0.25, 0.75, 0.2769], ["Ga", 0.5, 0.0, 0.2769], ["Ga", 0.75, 0.25, 0.2769], ["Ga", 0.5, 0.5, 0.2769], ["Ga", 0.75, 0.75, 0.2769], ["Sb", 0.125, 0.375, 0.2308], ["Sb", 0.375, 0.125, 0.2308], ["Sb", 0.125, 0.875, 0.2308], ["Sb", 0.375, 0.625, 0.2308], ["Sb", 0.625, 0.375, 0.2308], ["Sb", 0.875, 0.125, 0.2308], ["Sb", 0.625, 0.875, 0.2308], ["Sb", 0.875, 0.625, 0.2308], ["Ga", 0.0, 0.25, 0.1846], ["Ga", 0.25, 0.0, 0.1846], ["Ga", 0.0, 0.75, 0.1846], ["Ga", 0.25, 0.5, 0.1846], ["Ga", 0.5, 0.25, 0.1846], ["Ga", 0.75, 0.0, 0.1846], ["Ga", 0.5, 0.75, 0.1846], ["Ga", 0.75, 0.5, 0.1846], ["Sb", 0.125, 0.125, 0.1385], ["Sb", 0.375, 0.375, 0.1385], ["Sb", 0.125, 0.625, 0.1385], ["Sb", 0.375, 0.875, 0.1385], ["Sb", 0.625, 0.125, 0.1385], ["Sb", 0.875, 0.375, 0.1385], ["Sb", 0.625, 0.625, 0.1385], ["Sb", 0.875, 0.875, 0.1385], ["Ga", 0.9942, 0.0066, 0.0912], ["Ga", 0.2431, 0.257, 0.0886], ["Ga", 0.9993, 0.5072, 0.0912], ["Ga", 0.2468, 0.7548, 0.0918], ["Ga", 0.488, 0.0076, 0.0906], ["Ga", 0.7491, 0.2497, 0.0945], ["Ga", 0.4991, 0.4999, 0.0958], ["Ga", 0.76, 0.7489, 0.0915], ["Sb", 0.1318, 0.4017, 0.0423], ["Sb", 0.3548, 0.1243, 0.0385], ["Sb", 0.1218, 0.8856, 0.0421], ["Sb", 0.3889, 0.6359, 0.0513], ["Sb", 0.622, 0.375, 0.0523], ["Sb", 0.8781, 0.1439, 0.0453], ["Sb", 0.6366, 0.8911, 0.0515], ["Sb", 0.8991, 0.646, 0.0421], ["Ga", 0.9556, 0.3226, 0.0052], ["Ga", 0.1793, 0.0363, 0.9871], ["Ga", 0.047, 0.7783, 0.9783], ["Ga", 0.308, 0.5073, 0.9977], ["Ga", 0.5149, 0.236, 0.0052], ["Ga", 0.7315, 0.0344, 0.0033], ["Ga", 0.5564, 0.7251, 0.0135], ["Ga", 0.7541, 0.5107, 0.0151], ["Al", 0.2328, 0.6184, 0.9296], ["O", 0.8607, 0.2351, 0.7537], ["Mg", 0.9263, 0.3687, 0.5467], ["O", 0.1784, 0.8186, 0.8803], ["O", 0.6591, 0.0604, 0.7483], ["Al", 0.3651, 0.427, 0.6747], ["O", 0.7603, 0.8917, 0.8101], ["Al", 0.261, 0.7379, 0.7654], ["O", 0.2418, 0.1519, 0.856], ["Al", 0.3889, 0.1299, 0.6759], ["O", 0.6662, 0.3267, 0.6281], ["O", 0.7585, 0.0501, 0.6646], ["Al", 0.1173, 0.2328, 0.8524], ["Al", 0.9915, 0.658, 0.6598], ["O", 0.8021, 0.8823, 0.6142], ["O", 0.9761, 0.295, 0.9494], ["Mg", 0.3167, 0.2461, 0.7492], ["O", 0.3111, 0.5477, 0.6986], ["Al", 0.916, 0.1979, 0.8023], ["Al", 0.4238, 0.8835, 0.8006], ["Al", 0.7649, 0.7412, 0.8001], ["Al", 0.0344, 0.7878, 0.8832], ["Al", 0.048, 0.9753, 0.5609], ["O", 0.1495, 0.3702, 0.8669], ["Al", 0.6547, 0.9789, 0.7924], ["O", 0.8481, 0.2459, 0.6765], ["O", 0.6401, 0.1479, 0.9868], ["Al", 0.8446, 0.7298, 0.728], ["Mg", 0.7302, 0.4725, 0.5146], ["O", 0.4805, 0.7854, 0.5311], ["O", 0.8987, 0.4642, 0.8961], ["Mg", 0.743, 0.1536, 0.7104], ["Al", 0.9506, 0.2581, 0.7132], ["Al", 0.5989, 0.3333, 0.5798], ["O", 0.5641, 0.7639, 0.9605], ["Al", 0.213, 0.6483, 0.6871], ["Al", 0.6384, 0.0982, 0.5413], ["O", 0.5862, 0.9267, 0.8932], ["Al", 0.2496, 0.8539, 0.9245], ["Al", 0.1508, 0.8769, 0.6481], ["Mg", 0.2797, 0.0424, 0.5915], ["O", 0.6102, 0.3911, 0.5334], ["O", 0.1989, 0.3094, 0.5017], ["O", 0.3037, 0.2072, 0.5914], ["Al", 0.6576, 0.5654, 0.7339], ["Mg", 0.703, 0.2338, 0.8555], ["O", 0.625, 0.2667, 0.7167], ["O", 0.079, 0.2373, 0.6512], ["Al", 0.2244, 0.021, 0.5135], ["O", 0.811, 0.8282, 0.6943], ["Al", 0.286, 0.1147, 0.9066], ["O", 0.2062, 0.2111, 0.9351], ["O", 0.3706, 0.6444, 0.7664], ["O", 0.106, 0.948, 0.762], ["Al", 0.4419, 0.2147, 0.6035], ["O", 0.415, 0.8677, 0.6036], ["O", 0.7651, 0.4629, 0.7365], ["Mg", 0.2412, 0.3673, 0.9274], ["Mg", 0.2806, 0.4522, 0.8486], ["Al", 0.487, 0.6498, 0.7998], ["O", 0.3773, 0.8166, 0.9105], ["Mg", 0.5021, 0.4082, 0.8101], ["O", 0.8392, 0.3872, 0.4827], ["Al", 0.8709, 0.4831, 0.7016], ["Mg", 0.1116, 0.4119, 0.6664], ["Al", 0.1717, 0.4524, 0.5149], ["O", 0.1496, 0.1045, 0.4785], ["O", 0.6268, 0.5837, 0.487], ["O", 0.5208, 0.5497, 0.8404], ["O", 0.354, 0.38, 0.9756], ["Al", 0.5742, 0.3247, 0.6736], ["O", 0.9961, 0.6492, 0.8846], ["Al", 0.0155, 0.2097, 0.6046], ["Mg", 0.5885, 0.6576, 0.5461], ["Al", 0.1081, 0.2069, 0.5216], ["O", 0.9021, 0.7586, 0.775], ["O", 0.4035, 0.7606, 0.829], ["O", 0.3816, 0.3725, 0.7228], ["Al", 0.6465, 0.2144, 0.9391], ["O", 0.7345, 0.1731, 0.5043], ["O", 0.1647, 0.7141, 0.7285], ["Al", 0.4588, 0.4036, 0.9387], ["O", 0.4108, 0.0339, 0.7117], ["Al", 0.5629, 0.5805, 0.6446], ["O", 0.5897, 0.9088, 0.6654], ["O", 0.1733, 0.9982, 0.6758], ["O", 0.4231, 0.1085, 0.9004], ["O", 0.9892, 0.3972, 0.7059], ["O", 0.3489, 0.9951, 0.5367], ["O", 0.6476, 0.6075, 0.9969], ["O", 0.7598, 0.6259, 0.9238], ["O", 0.9627, 0.2198, 0.5211], ["Mg", 0.5456, 0.961, 0.7211], ["Al", 0.6289, 0.6279, 0.943], ["Al", 0.2348, 0.3315, 0.5905], ["Al", 0.8576, 0.6018, 0.8882], ["O", 0.5283, 0.2847, 0.9512], ["Mg", 0.7593, 0.3472, 0.7793], ["O", 0.1537, 0.503, 0.9362], ["O", 0.8865, 0.2735, 0.5967], ["Al", 0.3809, 0.5046, 0.7494], ["O", 0.2689, 0.1937, 0.6927], ["Al", 0.8619, 0.1177, 0.5248], ["O", 0.8336, 0.9937, 0.8797], ["Al", 0.1402, 0.1379, 0.6835], ["O", 0.6428, 0.6073, 0.6849], ["Al", 0.8556, 0.3702, 0.9315], ["O", 0.7689, 0.0521, 0.5601], ["Al", 0.353, 0.7503, 0.6204], ["O", 0.2354, 0.1113, 0.7736], ["O", 0.0414, 0.074, 0.9648], ["O", 0.4098, 0.3986, 0.4755], ["O", 0.7764, 0.9896, 0.9532], ["Mg", 0.8327, 0.0568, 0.6148], ["O", 0.5659, 0.6908, 0.8942], ["O", 0.8336, 0.2801, 0.8294], ["O", 0.0511, 0.156, 0.7247], ["O", 0.7299, 0.6767, 0.7531], ["O", 0.8955, 0.6614, 0.618], ["O", 0.7132, 0.76, 0.5266], ["Mg", 0.4394, 0.576, 0.8945], ["Al", 0.9225, 0.8033, 0.6106], ["O", 0.0616, 0.215, 0.8035], ["O", 0.9942, 0.8426, 0.9317], ["O", 0.2415, 0.9934, 0.9366], ["Al", 0.5196, 0.0499, 0.8689], ["Mg", 0.0536, 0.4894, 0.891], ["O", 0.9828, 0.0697, 0.5976], ["O", 0.9135, 0.6219, 0.7016], ["O", 0.5521, 0.508, 0.9315], ["O", 0.1813, 0.7314, 0.8088], ["O", 0.3546, 0.5917, 0.9535], ["Mg", 0.4469, 0.4206, 0.5317], ["O", 0.7802, 0.6422, 0.8438], ["Al", 0.7371, 0.91, 0.6643], ["Mg", 0.3488, 0.5378, 0.5924], ["O", 0.8384, 0.4123, 0.9835], ["Mg", 0.5715, 0.1906, 0.7749], ["O", 0.0288, 0.1636, 0.8846], ["Al", 0.2693, 0.7384, 0.8499], ["O", 0.3755, 0.4121, 0.895], ["O", 0.9821, 0.8574, 0.8423], ["O", 0.441, 0.5772, 0.5429], ["O", 0.6405, 0.1228, 0.8988], ["O", 0.82, 0.4829, 0.5632], ["Mg", 0.2537, 0.9789, 0.7349], ["O", 0.131, 0.9145, 0.5157], ["O", 0.5554, 0.0146, 0.5082], ["O", 0.5052, 0.4507, 0.6616], ["O", 0.1853, 0.7436, 0.9535], ["O", 0.029, 0.4602, 0.5157], ["Al", 0.0827, 0.084, 0.7741], ["O", 0.6522, 0.5944, 0.6013], ["O", 0.4204, 0.0682, 0.6266], ["O", 0.5662, 0.189, 0.5731], ["O", 0.1535, 0.0934, 0.5529], ["O", 0.026, 0.7984, 0.6501], ["O", 0.1004, 0.2937, 0.5736], ["O", 0.9459, 0.0046, 0.5156], ["O", 0.4359, 0.6368, 0.6296], ["Mg", 0.1616, 0.7926, 0.5532], ["O", 0.2813, 0.6948, 0.5789], ["O", 0.2618, 0.4058, 0.637], ["Mg", 0.7299, 0.8883, 0.5609], ["Al", 0.6361, 0.6373, 0.8534], ["O", 0.278, 0.6129, 0.8768], ["O", 0.6256, 0.3132, 0.8091], ["O", 0.3467, 0.4423, 0.7967], ["O", 0.5457, 0.8986, 0.7752], ["O", 0.1079, 0.5764, 0.66], ["O", 0.2016, 0.5425, 0.4765], ["Al", 0.5124, 0.9534, 0.6248], ["O", 0.172, 0.9184, 0.5974], ["Mg", 0.0487, 0.8156, 0.7875], ["O", 0.4193, 0.209, 0.7923], ["Al", 0.8812, 0.9524, 0.8321], ["O", 0.3274, 0.8643, 0.7627], ["Al", 0.7108, 0.9968, 0.9059], ["O", 0.2516, 0.7686, 0.6573], ["Al", 0.3678, 0.6977, 0.5344], ["Al", 0.3297, 0.1158, 0.8149], ["Al", 0.81, 0.3262, 0.6365], ["O", 0.7453, 0.2936, 0.9162], ["O", 0.2588, 0.4451, 0.5576], ["Al", 0.5162, 0.8142, 0.9144], ["O", 0.4061, 0.9995, 0.8316], ["O", 0.457, 0.3595, 0.5873], ["Al", 0.4723, 0.9221, 0.5447], ["O", 0.6122, 0.08, 0.827], ["O", 0.2622, 0.7463, 0.5055], ["Al", 0.7944, 0.5579, 0.6065], ["O", 0.5345, 0.5309, 0.7609], ["O", 0.9954, 0.8372, 0.5684], ["Al", 0.0619, 0.1886, 0.9336], ["O", 0.6129, 0.718, 0.8111], ["O", 0.5844, 0.9633, 0.5778], ["O", 0.9343, 0.0556, 0.8006], ["O", 0.8331, 0.4663, 0.6485], ["Mg", 0.9293, 0.9891, 0.9301], ["O", 0.4644, 0.243, 0.6565]]}, "structure_after_r2scan": {"lattice_angstrom": [[12.272, 0.0, 0.0], [0.0, 12.272, 0.0], [0.0, 0.0, 33.235]], "sites_fractional": [["Ga", 0.027, 0.9805, 0.4695], ["Ga", 0.2835, 0.3022, 0.4552], ["Ga", 0.9616, 0.4527, 0.4643], ["Ga", 0.2209, 0.6707, 0.4578], ["Ga", 0.5165, 0.004, 0.4529], ["Ga", 0.7685, 0.2498, 0.4596], ["Ga", 0.509, 0.4871, 0.4536], ["Ga", 0.703, 0.7022, 0.4743], ["Sb", 0.118, 0.3782, 0.4115], ["Sb", 0.368, 0.1256, 0.418], ["Sb", 0.1196, 0.843, 0.4181], ["Sb", 0.3857, 0.6201, 0.4119], ["Sb", 0.6304, 0.3558, 0.4121], ["Sb", 0.8928, 0.1134, 0.4177], ["Sb", 0.6348, 0.8583, 0.4178], ["Sb", 0.8637, 0.6174, 0.4245], ["Ga", 0.9991, 0.245, 0.3682], ["Ga", 0.2404, 0.9871, 0.3719], ["Ga", 0.9873, 0.7397, 0.3702], ["Ga", 0.2499, 0.5015, 0.3678], ["Ga", 0.4944, 0.242, 0.368], ["Ga", 0.7561, 0.0024, 0.371], ["Ga", 0.5019, 0.753, 0.3677], ["Ga", 0.7499, 0.498, 0.3707], ["Sb", 0.125, 0.125, 0.3231], ["Sb", 0.375, 0.375, 0.3231], ["Sb", 0.125, 0.625, 0.3231], ["Sb", 0.375, 0.875, 0.3231], ["Sb", 0.625, 0.125, 0.3231], ["Sb", 0.875, 0.375, 0.3231], ["Sb", 0.625, 0.625, 0.3231], ["Sb", 0.875, 0.875, 0.3231], ["Ga", 0.0, 0.0, 0.2769], ["Ga", 0.25, 0.25, 0.2769], ["Ga", 0.0, 0.5, 0.2769], ["Ga", 0.25, 0.75, 0.2769], ["Ga", 0.5, 0.0, 0.2769], ["Ga", 0.75, 0.25, 0.2769], ["Ga", 0.5, 0.5, 0.2769], ["Ga", 0.75, 0.75, 0.2769], ["Sb", 0.125, 0.375, 0.2308], ["Sb", 0.375, 0.125, 0.2308], ["Sb", 0.125, 0.875, 0.2308], ["Sb", 0.375, 0.625, 0.2308], ["Sb", 0.625, 0.375, 0.2308], ["Sb", 0.875, 0.125, 0.2308], ["Sb", 0.625, 0.875, 0.2308], ["Sb", 0.875, 0.625, 0.2308], ["Ga", 0.0, 0.25, 0.1846], ["Ga", 0.25, 0.0, 0.1846], ["Ga", 0.0, 0.75, 0.1846], ["Ga", 0.25, 0.5, 0.1846], ["Ga", 0.5, 0.25, 0.1846], ["Ga", 0.75, 0.0, 0.1846], ["Ga", 0.5, 0.75, 0.1846], ["Ga", 0.75, 0.5, 0.1846], ["Sb", 0.125, 0.125, 0.1385], ["Sb", 0.375, 0.375, 0.1385], ["Sb", 0.125, 0.625, 0.1385], ["Sb", 0.375, 0.875, 0.1385], ["Sb", 0.625, 0.125, 0.1385], ["Sb", 0.875, 0.375, 0.1385], ["Sb", 0.625, 0.625, 0.1385], ["Sb", 0.875, 0.875, 0.1385], ["Ga", 0.9942, 0.0069, 0.0906], ["Ga", 0.243, 0.2562, 0.0885], ["Ga", 0.9999, 0.5089, 0.0907], ["Ga", 0.2461, 0.7546, 0.0916], ["Ga", 0.488, 0.0062, 0.0902], ["Ga", 0.75, 0.248, 0.0941], ["Ga", 0.5005, 0.498, 0.0956], ["Ga", 0.7593, 0.7507, 0.0917], ["Sb", 0.1338, 0.4029, 0.0421], ["Sb", 0.3518, 0.1209, 0.0383], ["Sb", 0.117, 0.8802, 0.0417], ["Sb", 0.3905, 0.6363, 0.0519], ["Sb", 0.6213, 0.3712, 0.0514], ["Sb", 0.8796, 0.1445, 0.0442], ["Sb", 0.639, 0.892, 0.0506], ["Sb", 0.8958, 0.6473, 0.0413], ["Ga", 0.958, 0.3244, 0.0056], ["Ga", 0.1768, 0.0284, 0.9881], ["Ga", 0.0328, 0.782, 0.9769], ["Ga", 0.3094, 0.5067, 0.9992], ["Ga", 0.5143, 0.2283, 0.006], ["Ga", 0.7367, 0.0326, 0.0015], ["Ga", 0.5582, 0.7244, 0.0145], ["Ga", 0.7524, 0.5092, 0.015], ["Al", 0.2116, 0.6081, 0.93], ["O", 0.8451, 0.218, 0.7513], ["Mg", 0.9142, 0.3553, 0.5449], ["O", 0.1667, 0.8081, 0.8788], ["O", 0.6405, 0.0439, 0.7472], ["Al", 0.3488, 0.4088, 0.6746], ["O", 0.7408, 0.8744, 0.8085], ["Al", 0.2427, 0.7193, 0.7641], ["O", 0.225, 0.1347, 0.8559], ["Al", 0.373, 0.1117, 0.6744], ["O", 0.6522, 0.3105, 0.6267], ["O", 0.7433, 0.0299, 0.6641], ["Al", 0.0981, 0.2114, 0.8537], ["Al", 0.9752, 0.6417, 0.6593], ["O", 0.7881, 0.8644, 0.6138], ["O", 0.9767, 0.2939, 0.9499], ["Mg", 0.2979, 0.2244, 0.7477], ["O", 0.2946, 0.5298, 0.6982], ["Al", 0.897, 0.1779, 0.7997], ["Al", 0.4052, 0.8658, 0.8005], ["Al", 0.7458, 0.7243, 0.7995], ["Al", 0.021, 0.7811, 0.8827], ["Al", 0.0346, 0.9583, 0.5596], ["O", 0.1302, 0.3508, 0.8665], ["Al", 0.6356, 0.9627, 0.7913], ["O", 0.8323, 0.2263, 0.6741], ["O", 0.6341, 0.138, 0.9873], ["Al", 0.8275, 0.7112, 0.728], ["Mg", 0.7187, 0.4587, 0.5137], ["O", 0.4701, 0.7713, 0.53], ["O", 0.8863, 0.4544, 0.8952], ["Mg", 0.7272, 0.1342, 0.7086], ["Al", 0.935, 0.2394, 0.7106], ["Al", 0.5859, 0.3178, 0.5784], ["O", 0.5588, 0.7568, 0.9611], ["Al", 0.1971, 0.6299, 0.6857], ["Al", 0.6279, 0.0845, 0.5404], ["O", 0.5758, 0.9177, 0.8941], ["Al", 0.2374, 0.8446, 0.9233], ["Al", 0.1354, 0.859, 0.6467], ["Mg", 0.2658, 0.0256, 0.5904], ["O", 0.5979, 0.377, 0.5322], ["O", 0.1894, 0.2956, 0.5007], ["O", 0.2921, 0.1903, 0.5901], ["Al", 0.6398, 0.5472, 0.7334], ["Mg", 0.678, 0.2048, 0.849], ["O", 0.6102, 0.2492, 0.7151], ["O", 0.0611, 0.2192, 0.6505], ["Al", 0.2117, 0.005, 0.5129], ["O", 0.7932, 0.81, 0.6949], ["Al", 0.275, 0.1044, 0.9062], ["O", 0.2018, 0.2037, 0.9355], ["O", 0.353, 0.6266, 0.766], ["O", 0.0891, 0.9285, 0.7606], ["Al", 0.4298, 0.1975, 0.6024], ["O", 0.4006, 0.8495, 0.6032], ["O", 0.748, 0.4451, 0.735], ["Mg", 0.2315, 0.3609, 0.9313], ["Mg", 0.2656, 0.4312, 0.8496], ["Al", 0.4683, 0.6323, 0.7998], ["O", 0.3677, 0.8096, 0.9131], ["Mg", 0.4885, 0.396, 0.8096], ["O", 0.8321, 0.3753, 0.4831], ["Al", 0.8549, 0.4658, 0.7008], ["Mg", 0.0953, 0.3944, 0.6652], ["Al", 0.1634, 0.4387, 0.5139], ["O", 0.1399, 0.0908, 0.4782], ["O", 0.6181, 0.572, 0.4869], ["O", 0.5039, 0.5359, 0.8417], ["O", 0.3483, 0.3764, 0.9773], ["Al", 0.5599, 0.3073, 0.6718], ["O", 0.9811, 0.6431, 0.8858], ["Al", 0.0022, 0.1936, 0.6028], ["Mg", 0.5768, 0.643, 0.5452], ["Al", 0.0987, 0.1926, 0.5207], ["O", 0.8838, 0.7418, 0.775], ["O", 0.3838, 0.743, 0.8289], ["O", 0.3611, 0.3544, 0.723], ["Al", 0.6404, 0.2034, 0.9391], ["O", 0.7253, 0.1593, 0.5038], ["O", 0.1476, 0.6952, 0.727], ["Al", 0.4502, 0.3907, 0.939], ["O", 0.3943, 0.0179, 0.7112], ["Al", 0.5468, 0.5627, 0.6443], ["O", 0.5743, 0.89, 0.6646], ["O", 0.1568, 0.9799, 0.6747], ["O", 0.4115, 0.0996, 0.899], ["O", 0.9725, 0.3792, 0.7046], ["O", 0.3369, 0.98, 0.5356], ["O", 0.6408, 0.6016, 0.998], ["O", 0.749, 0.6138, 0.9254], ["O", 0.953, 0.2047, 0.5203], ["Mg", 0.5279, 0.9421, 0.72], ["Al", 0.6174, 0.6191, 0.9438], ["Al", 0.224, 0.3149, 0.5896], ["Al", 0.8438, 0.5919, 0.8884], ["O", 0.521, 0.2733, 0.9515], ["Mg", 0.74, 0.3263, 0.7761], ["O", 0.136, 0.4909, 0.9359], ["O", 0.8746, 0.2602, 0.5949], ["Al", 0.3628, 0.4863, 0.7495], ["O", 0.2525, 0.1747, 0.6912], ["Al", 0.8515, 0.1031, 0.5246], ["O", 0.8186, 0.9856, 0.8752], ["Al", 0.1237, 0.1195, 0.6822], ["O", 0.6238, 0.5914, 0.685], ["Al", 0.8513, 0.3642, 0.9331], ["O", 0.757, 0.0371, 0.5595], ["Al", 0.3381, 0.7332, 0.6198], ["O", 0.2163, 0.0923, 0.7732], ["O", 0.0394, 0.0726, 0.9698], ["O", 0.4007, 0.3864, 0.4747], ["O", 0.7767, 0.9935, 0.9503], ["Mg", 0.8192, 0.0385, 0.6148], ["O", 0.5524, 0.6808, 0.8949], ["O", 0.8117, 0.2553, 0.8273], ["O", 0.0357, 0.1389, 0.7238], ["O", 0.7139, 0.6561, 0.7532], ["O", 0.8794, 0.6447, 0.6177], ["O", 0.703, 0.7449, 0.5272], ["Mg", 0.4214, 0.5672, 0.8965], ["Al", 0.9081, 0.7854, 0.609], ["O", 0.0416, 0.1914, 0.8053], ["O", 0.9852, 0.8476, 0.9296], ["O", 0.2292, 0.9845, 0.9362], ["Al", 0.5043, 0.034, 0.8685], ["Mg", 0.0407, 0.4761, 0.8899], ["O", 0.9681, 0.0537, 0.5959], ["O", 0.8977, 0.6045, 0.7014], ["O", 0.5361, 0.5013, 0.9339], ["O", 0.1616, 0.7117, 0.8073], ["O", 0.3354, 0.5883, 0.9533], ["Mg", 0.4341, 0.4058, 0.5311], ["O", 0.7623, 0.6314, 0.8447], ["Al", 0.7215, 0.8903, 0.6636], ["Mg", 0.3363, 0.5232, 0.5913], ["O", 0.8427, 0.4141, 0.9845], ["Mg", 0.5495, 0.1764, 0.7697], ["O", 0.0183, 0.1382, 0.8899], ["Al", 0.2485, 0.72, 0.8482], ["O", 0.3621, 0.4003, 0.8964], ["O", 0.9682, 0.8462, 0.841], ["O", 0.4296, 0.5627, 0.5421], ["O", 0.6295, 0.1151, 0.8979], ["O", 0.8072, 0.4683, 0.5625], ["Mg", 0.2363, 0.9602, 0.7341], ["O", 0.1174, 0.8997, 0.5149], ["O", 0.5451, 0.0022, 0.5072], ["O", 0.489, 0.4327, 0.6615], ["O", 0.1669, 0.7364, 0.9521], ["O", 0.0209, 0.4473, 0.5157], ["Al", 0.0642, 0.0638, 0.7728], ["O", 0.6371, 0.5768, 0.6013], ["O", 0.4069, 0.0503, 0.6256], ["O", 0.5542, 0.1734, 0.5722], ["O", 0.1405, 0.0773, 0.5523], ["O", 0.0102, 0.7816, 0.6491], ["O", 0.09, 0.2777, 0.573], ["O", 0.9336, 0.9899, 0.5142], ["O", 0.4203, 0.6194, 0.6294], ["Mg", 0.1484, 0.7763, 0.5516], ["O", 0.2683, 0.6776, 0.5778], ["O", 0.2462, 0.3867, 0.6368], ["Mg", 0.7166, 0.8736, 0.5605], ["Al", 0.618, 0.6253, 0.8536], ["O", 0.2573, 0.5986, 0.8771], ["O", 0.6055, 0.2944, 0.8056], ["O", 0.3325, 0.4269, 0.7977], ["O", 0.5264, 0.8825, 0.7747], ["O", 0.0911, 0.559, 0.6589], ["O", 0.1935, 0.5333, 0.4768], ["Al", 0.4981, 0.935, 0.6237], ["O", 0.158, 0.9009, 0.5964], ["Mg", 0.031, 0.7977, 0.7863], ["O", 0.4005, 0.1877, 0.7905], ["Al", 0.8632, 0.935, 0.8287], ["O", 0.3093, 0.8458, 0.7624], ["Al", 0.7019, 0.9899, 0.9046], ["O", 0.2353, 0.7506, 0.6562], ["Al", 0.3571, 0.6841, 0.5338], ["Al", 0.3115, 0.0973, 0.8143], ["Al", 0.7963, 0.3098, 0.6348], ["O", 0.7442, 0.282, 0.9221], ["O", 0.2486, 0.4286, 0.557], ["Al", 0.506, 0.8051, 0.9156], ["O", 0.3891, 0.9818, 0.8318], ["O", 0.4444, 0.3428, 0.5865], ["Al", 0.4616, 0.9088, 0.5425], ["O", 0.5965, 0.063, 0.8266], ["O", 0.2527, 0.7361, 0.5051], ["Al", 0.7793, 0.5413, 0.606], ["O", 0.5177, 0.5131, 0.7612], ["O", 0.9807, 0.8207, 0.5672], ["Al", 0.0587, 0.1826, 0.937], ["O", 0.5939, 0.702, 0.8105], ["O", 0.5709, 0.947, 0.577], ["O", 0.9145, 0.0358, 0.7961], ["O", 0.8177, 0.4493, 0.6478], ["Mg", 0.9285, 0.0004, 0.9217], ["O", 0.45, 0.2248, 0.6558]]}, "definitions": "The barrier for holes is the channel's valence edge less the insulator's, and that for electrons is the insulator's conduction edge less the channel's. By our own rule, the glass's valence edge passes over one filled level for every 20 anions, which in oxides usually puts it 0.2 to 0.7 eV under the highest, and with nitrogen can put it further. Its conduction edge passes over up to as many empty levels that are spread over fewer than ten atoms.", "run_times": ["r²SCAN and HSE06 on the channel's crystal in our DFT code (8 atoms): 64 s on 16 vCPUs (AMD EPYC).", "melt, quench and vibrations of the glass with PET-MAD, 6 runs (127 atoms): 1,155 to 2,069 s each on 4 vCPUs (AMD EPYC, Intel Xeon).", "r²SCAN relaxation of the glass in our DFT code, 6 runs (127 atoms): 81 to 301 s each on 16 vCPUs (AMD EPYC, Intel Xeon).", "levels of the glass in our DFT code, once with HSE06 and twice with dielectric-dependent PBE0, 6 runs (127 atoms): 262 to 543 s each on 16 vCPUs (Intel Xeon).", "melt and quench of the insulator on the channel with PET-MAD, 10 runs (288 atoms): 866 to 2,105 s each on 16 vCPUs (AMD EPYC, Intel Xeon).", "r²SCAN relaxation of the stack in our DFT code, 10 runs (288 atoms): 220 to 825 s each on 16 vCPUs (AMD EPYC, Intel Xeon)."]}